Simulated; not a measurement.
{"formula": "Ge7F16", "space_group": "Cc", "property": "surface energy and band edges", "of": {"face": "(1 0 0)", "terminations": ["GeF0.5 (out of GeF), with F at 1.05 Å beneath it as cut", "0.5 F (out of GeF), with F at 0.39 Å beneath it as cut"]}, "method": {"name": "r²SCAN+rVV10 on a slab", "program": "dft"}, "notes": ["The cut shares one plane's atoms unevenly between the two sides, and a face that ends in a whole plane can have very different values.", "The cut breaks 1.3 Ge–F (1.79 Å) bonds per nm², for the two new faces together.", "The slab's two sides differ, so its energy and stress are their means, and any pair of numbers is in the order of the terminations.", "The slab is bare and stoichiometric. A learned potential (PET-OMat) chose its cut.", "The remaining notes are on the crystal's structure and ground state.", "The gap of a halide in r²SCAN+rVV10 is typically 25 to 35% too narrow, by our tests."], "caution": "Some of these results are doubtful; see the notes after them.", "values": {"mean_surface_energy_J_per_m2": null, "ionisation_energy_eV": null, "electron_affinity_eV": null}, "structure": {"cell": {"a": 17.753, "b": 7.405, "c": 10.041, "beta": 89.93}, "sites": [["Ge", "4a", 0, 0.0583, 0], ["Ge", "4a", 0.0712, 0.4144, 0.6649], ["Ge", "4a", 0.1373, 0.1462, 0.2889], ["Ge", "4a", 0.2181, 0.3239, 0.95], ["Ge", "4a", 0.282, 0.1679, 0.5973], ["Ge", "4a", 0.3529, 0.3911, 0.2349], ["Ge", "4a", 0.4257, 0.0692, 0.8897], ["F", "4a", 0.0624, 0.1428, 0.4365], ["F", "4a", 0.069, 0.3287, 0.2165], ["F", "4a", 0.0784, 0.0234, 0.7126], ["F", "4a", 0.138, 0.4568, 0.9039], ["F", "4a", 0.1598, 0.143, 0.0077], ["F", "4a", 0.2186, 0.4269, 0.1117], ["F", "4a", 0.2189, 0.2257, 0.7831], ["F", "4a", 0.2802, 0.4941, 0.3898], ["F", "4a", 0.3004, 0.1954, 0.9901], ["F", "4a", 0.338, 0.023, 0.7026], ["F", "4a", 0.3481, 0.3659, 0.6574], ["F", "4a", 0.3734, 0.136, 0.4486], ["F", "4a", 0.4312, 0.4956, 0.3457], ["F", "4a", 0.4464, 0.3779, 0.0875], ["F", "4a", 0.4896, 0.1147, 0.292], ["F", "4a", 0.4931, 0.0079, 0.0452]], "relaxed_in": "r²SCAN+rVV10", "starting_structure": "a calculated one from the Materials Project", "slab": {"atoms": 138, "thickness_A": 26.6, "surface_cell": {"a": 7.4, "b": 10.04, "gamma": 90.0}}}, "ground_state": {"method": "r²SCAN+rVV10", "program": "dft", "energy_above_hull_meV_per_atom": 9, "magnetic_order": "none"}, "notes_on_the_results": {"notes": ["As cut, the slab has an electric field inside, from a polar cut or from charge that passes between its sides, and it wasn't relaxed. Another termination of this face needn't have one. Such a field tilts a slab's levels, and makes its energy depend on its thickness. So its figures are unreliable, and none is given as a value."], "on_the_method": {"known_error": "None applies, since it gives no value."}}, "run_times": {"this_property": ["The learned potential PET-OMat, first guess at the structure, which DFT may not use (46 atoms): 18 s on 4 vCPUs (AMD EPYC).", "The learned potential PET-OMat, screening and relaxations of candidate slabs, 6 runs: from 2.1 min (at most 128 atoms, 1 face) to 11 min (at most 200 atoms, 8 faces) on 16 vCPUs, summing to 33 min.", "r²SCAN+rVV10 single point, 31 runs: from 13 s (46 atoms, 3×3×3 k-mesh) to 22 min (138 atoms, 48 k-points, cell with vacuum) on 16 vCPUs, summing to 2.3 h.", "r²SCAN+rVV10 relaxation in a fixed cell, 2 runs (6 k-points, cell with vacuum): 3.0 min (92 atoms, 12 steps) and 9.7 min (138 atoms, 20 steps) on 16 vCPUs (AMD EPYC).", "r²SCAN+rVV10 single point with band energies, 2 runs: 10 s (46 atoms, 12 k-points, bands at 1 k-point) and 5.4 min (138 atoms, 6 k-points, bands at 17 k-points, cell with vacuum) on 16 vCPUs (AMD EPYC).", "HSE06 single point with band energies (46 atoms, 12 k-points, bands at 1 k-point): 43 s on 32 vCPUs (AMD EPYC).", "Together these used 51 vCPU-hours.", "These runs were for 11 cuts of its faces together."]}}